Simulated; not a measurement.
{"formula": "Rb2PaPu2S6", "space_group": "C2/m", "property": "relaxed structure and formation energy", "method": {"name": "r²SCAN+rVV10", "program": "dft", "known_error": "On compounds of Pa to Cm in our tests, with or without rVV10, it missed over 50 measured formation enthalpies by 0.07 to 0.08 eV per atom and 147 volumes by 2.2% on average."}, "notes": ["A learned potential took the relaxation's first steps, and DFT finished it. No distortion of lower symmetry was looked for, except any that an order of spins or orbitals brings, so the crystal may be unstable against one.", "The values with spin–orbit coupling rest on a further run, with no atom moved and the spins started along c. All the others leave it out. With Pa to Cm we haven't tested the coupling's effect on the formation energy against measurement, and it can differ much between functionals and between programs.", "The hull is built from a list of measured and predicted phases of these elements, in the same method. Most of those were relaxed by a learned potential and then loosely by DFT, which in a few left the potential's cell as it was.", "In our tests the cohesive energies of Th to Cm missed by up to 1 eV per atom.", "The density takes Pu's mass number as 244.", "A label such as S1 counts that element's sites, in the structure's order.", "Our list of phases has no other structure of this formula, so none was compared.", "Few compounds of Pa have been made, so a missing competing phase is likelier than usual.", "A partly filled 5f shell has several states in r²SCAN, and a calculation can end in one that is up to 0.1 eV per atom above the lowest, with another gap and another ranking of the magnetic orders.", "The moments on protactinium and plutonium are the spins alone, without the orbital moment, which opposes the spin and is usually as large or larger. The real moments on protactinium and plutonium, and their order, may be quite different, or they may vanish. With five 5f electrons plutonium's real moment is about 1 μB at most, and with six it is zero, so a larger spin here doesn't mean a larger real moment.", "Protactinium and plutonium have no stable isotopes, so this crystal is radioactive.", "r²SCAN+rVV10 can choose the wrong magnetic order, or give one to a crystal that really has none."], "structure": {"cell": {"a": 7.15, "b": 12.27, "c": 8.065, "beta": 107.34}, "sites": [["Rb", "4g", 0, 0.169, 0], ["Pa", "2c", 0, 0, 0.5], ["Pu", "4h", 0, 0.3343, 0.5], ["S", "4i", 0.259, 0, 0.31], ["S", "8j", 0.2263, 0.1641, 0.6899]], "relaxed_in": "r²SCAN+rVV10", "before_relaxation": {"source": "a calculated one from the Alexandria database", "space_group": "C2/m", "cell": {"a": 7.094, "b": 12.233, "c": 8.183, "beta": 107.07}, "sites": [["Rb", "4g", 0, 0.1695, 0], ["Pa", "2c", 0, 0, 0.5], ["Pu", "4h", 0, 0.3342, 0.5], ["S", "4i", 0.2575, 0, 0.3148], ["S", "8j", 0.2231, 0.1624, 0.6846]]}}, "values": {"formation_energy_eV_per_atom": -1.935, "energy_above_hull_meV_per_atom": 26, "cohesive_energy_eV_per_atom": 5.06, "band_gap_eV": 0.16, "gap_is_direct": true, "least_direct_gap_eV": 0.16, "density_g_per_cm3": 5.32, "volume_Å3_per_atom": 30.7, "magnetic_order": "antiferromagnetic", "kind_of_order_is_decided_in_this_method": true, "net_moment_μB_per_formula_unit": 0.0, "formation_energy_with_spin_orbit_eV_per_atom": -1.935, "band_gap_with_spin_orbit_eV": 0.12, "dimensions_of_bonding": 3, "is_polar": false, "nearest_neighbours_Å": {"Pa–S": 2.73, "Pu–S": 2.8, "Rb–S": 3.35}, "neighbours": {"Rb": "6 S (2 at 3.35, 2 at 3.36 and 2 at 3.37 Å)", "Pa": "6 S (2 at 2.73 and 4 at 2.75 Å) [PaS₆ octahedron, angles 86 to 94°]", "Pu": "6 S (2 at 2.80, 2 at 2.81 and 2 at 2.82 Å) [PuS₆ octahedron, angles 83 to 96°]", "S1": "1 Pa at 2.73 Å, 2 Pu at 2.81 Å and 2 Rb at 3.35 Å", "S2": "1 Pa at 2.75 Å, 2 Pu at 2.80 and 2.82 Å and 2 Rb at 3.36 and 3.37 Å"}, "lowest_mixture_of_other_formulas": [{"formula": "RbPuS2", "space_group": "R-3m", "share_of_atoms": 0.485, "formation_energy_eV_per_atom": -1.953, "structure_is_by_analogy": true}, {"formula": "Rb2Pa2S5", "space_group": "Cmce", "share_of_atoms": 0.273, "formation_energy_eV_per_atom": -1.844, "structure_is_from": "Alexandria"}, {"formula": "PaPu2S5", "space_group": "Pnma", "share_of_atoms": 0.242, "formation_energy_eV_per_atom": -2.109, "structure_is_by_analogy": true}], "energy_above_that_mixture_meV_per_atom": 26}, "notes_on_the_results": {"notes": ["Through its 6 S, Pa shares edges with 6 Pu. Through its 6 S, Pu shares edges with 3 Pa and 3 Pu. That count leaves out Rb.", "The formation energy is relative to bcc Rb, tetragonal Pa, distorted δ-Pu (not its usual form, antiferromagnetic in r²SCAN+rVV10, unlike the real metal) and orthorhombic S₈.", "Its gap is called direct or indirect in the zone of the magnetic cell, which is twice as large as the crystal's primitive cell and folds its bands. r²SCAN puts the filled 5f levels of protactinium and plutonium too high and the empty ones too low, so the real gap may be much wider than r²SCAN's.", "Spin–orbit coupling changes the gap by at most a third, and on average narrows the direct gaps by under a third of the least one, so the bands are taken not to be inverted by it."]}, "run_times": {"relaxation_and_ground_state": ["The learned potential PET-OMat, first guess at the structure, which DFT may not use (11 atoms): 13 s on 4 vCPUs (AMD EPYC).", "r²SCAN+rVV10 single point (11 atoms, 30 k-points, spin-polarised): 2.3 min on 4 vCPUs (Intel Xeon).", "r²SCAN+rVV10 single point, 22 runs (spin-polarised): from 33 s (11 atoms, 180 k-points, light settings) to 24 min (22 atoms, 72 k-points) on 16 vCPUs, summing to 78 min.", "r²SCAN+rVV10 relaxation, 4 runs (spin-polarised): from 5.2 min (11 atoms, 63 k-points, 6 steps) to 14 min (22 atoms, 72 k-points, 6 steps) on 16 vCPUs (Intel Xeon), summing to 39 min.", "r²SCAN+rVV10 single point with band energies, 3 runs (22 atoms, spin-polarised): from 81 s (72 k-points, bands at 20 k-points) to 3.9 min (72 k-points, bands at 98 k-points) on 16 vCPUs, summing to 6.9 min.", "r²SCAN+rVV10+SOC single point with band energies, 2 runs (22 atoms, 20 k-points): 28 min (with a search for the band edges over many further k-points) and 29 min (bands at 13 k-points) on 16 vCPUs.", "Together these used 48 vCPU-hours."]}}